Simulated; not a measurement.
{"series": "Ions by the loss of I from MI3, in the gas", "what_changes": "the central atom, M", "about": "These values are gathered from the members' own records, and the series may have further members that aren't given here. A pair of members is compared in the methods that have both. The methods disagree on it if two put it in opposite orders, each by more than any stated margin, and it's otherwise too close to tell if one is within that margin. Signs are counted likewise. A percentage is null where the mean size is within the margin. Agreement between methods doesn't show that they're right.", "quantities": [{"quantity": "the threshold at 0 K of dissociative attachment, with the electron on what is lost, in eV", "methods_and_checks": ["A threshold is the least energy that an electron has to bring for the parts at rest, with no barrier or resonance calculated, and a negative one means that the step gives out energy. Single points in PySCF, in a triple-zeta basis with diffuse functions (quadruple zeta for CCSD(T)), on ωB97X-D3(BJ) structures, with a shared spin–orbit shift and, unless the value is vertical, zero-point energy. A member may never have been made. Each ion has the lowest form that any start reached. Other isomers weren't searched for, and may lie lower. Thresholds of attachment aren't checked against measurements."], "members": [{"member": "e⁻ + YI3 → YI2 + I⁻", "ωB97M-V": 0.9, "PBE0-D3(BJ)": 0.91, "r²SCAN-D4": 0.93, "B2GP-PLYP-D3(BJ)": 0.93, "CCSD(T)": 0.92}, {"member": "e⁻ + LaI3 → LaI2 + I⁻", "ωB97M-V": 0.97, "PBE0-D3(BJ)": 0.9, "r²SCAN-D4": 0.85, "B2GP-PLYP-D3(BJ)": 0.94, "CCSD(T)": 0.92}, {"member": "e⁻ + LuI3 → LuI2 + I⁻", "ωB97M-V": 0.8, "PBE0-D3(BJ)": 0.79, "r²SCAN-D4": 0.84, "B2GP-PLYP-D3(BJ)": 0.91, "CCSD(T)": 0.78}, {"member": "e⁻ + TiI3 → TiI2 + I⁻", "ωB97M-V": -0.31, "PBE0-D3(BJ)": -0.06, "r²SCAN-D4": 0.11, "B2GP-PLYP-D3(BJ)": 0.13, "CCSD(T)": -0.01}, {"member": "e⁻ + ZrI3 → ZrI2 + I⁻", "ωB97M-V": 0.67, "PBE0-D3(BJ)": 0.75, "r²SCAN-D4": 0.73, "B2GP-PLYP-D3(BJ)": 0.96, "CCSD(T)": 0.77}, {"member": "e⁻ + HfI3 → HfI2 + I⁻", "note": "In ωB97M-V, HfI2 is a mixture of spins (⟨S²⟩ is 0.25, against 0.00 for a pure singlet), and no energy is corrected for that.", "ωB97M-V": 0.54, "PBE0-D3(BJ)": 0.81, "r²SCAN-D4": 0.88, "B2GP-PLYP-D3(BJ)": 0.9, "CCSD(T)": 0.68}, {"member": "e⁻ + VI3 → VI2 + I⁻", "note": "CCSD(T) is unsure, since its triples move it by 0.63 eV for this value. In B2GP-PLYP-D3(BJ), VI3 slid away from the electronic state that it started in.", "ωB97M-V": -1.11, "PBE0-D3(BJ)": -0.86, "r²SCAN-D4": -0.65, "B2GP-PLYP-D3(BJ)": -0.79, "CCSD(T)": -0.83}, {"member": "e⁻ + NbI3 → NbI2 + I⁻", "ωB97M-V": -0.1, "PBE0-D3(BJ)": 0.0, "r²SCAN-D4": 0.02, "B2GP-PLYP-D3(BJ)": 0.17, "CCSD(T)": -0.05}, {"member": "e⁻ + TaI3 → TaI2 + I⁻", "note": "The singlet of TaI3 lies too close to its triplet to be sure of its spin. The doublet of TaI2 lies too close to its quartet to be sure of its spin.", "ωB97M-V": 0.38, "PBE0-D3(BJ)": 0.42, "r²SCAN-D4": 0.42, "B2GP-PLYP-D3(BJ)": 0.59, "CCSD(T)": 0.34}, {"member": "e⁻ + CrI3 → CrI2 + I⁻", "note": "CCSD(T) is unsure, since its triples move it by 0.61 eV for this value. In the reference determinant of B2GP-PLYP-D3(BJ), CrI3 is a mixture of spins (⟨S²⟩ is 4.07, against 3.75 for a pure quartet), which makes B2GP-PLYP-D3(BJ) less sure.", "ωB97M-V": -1.65, "PBE0-D3(BJ)": -1.35, "r²SCAN-D4": -1.1, "B2GP-PLYP-D3(BJ)": -1.13, "CCSD(T)": -1.38}, {"member": "e⁻ + MoI3 → MoI2 + I⁻", "ωB97M-V": -0.53, "PBE0-D3(BJ)": -0.36, "r²SCAN-D4": -0.34, "B2GP-PLYP-D3(BJ)": -0.12, "CCSD(T)": -0.38}, {"member": "e⁻ + WI3 → WI2 + I⁻", "ωB97M-V": 0.02, "PBE0-D3(BJ)": 0.13, "r²SCAN-D4": 0.12, "B2GP-PLYP-D3(BJ)": 0.39, "CCSD(T)": 0.06}, {"member": "e⁻ + MnI3 → MnI2 + I⁻", "note": "In ωB97M-V, MnI3 is a mixture of spins (⟨S²⟩ is 6.90, against 6.00 for a pure quintet), and no energy is corrected for that.", "ωB97M-V": -2.2, "PBE0-D3(BJ)": -2.04, "r²SCAN-D4": -1.99, "B2GP-PLYP-D3(BJ)": -2.11, "CCSD(T)": -2.27}, {"member": "e⁻ + ReI3 → ReI2 + I⁻", "ωB97M-V": -0.92, "PBE0-D3(BJ)": -0.75, "r²SCAN-D4": -0.69, "B2GP-PLYP-D3(BJ)": -0.54, "CCSD(T)": -0.93}, {"member": "e⁻ + FeI3 → FeI2 + I⁻", "note": "ωB97M-V is 0.44 eV from CCSD(T) for this value, so the main value is unsure.", "ωB97M-V": -2.04, "PBE0-D3(BJ)": -1.61, "r²SCAN-D4": -1.09, "B2GP-PLYP-D3(BJ)": -1.7, "CCSD(T)": -1.6}, {"member": "e⁻ + RuI3 → RuI2 + I⁻", "ωB97M-V": -1.57, "PBE0-D3(BJ)": -1.29, "r²SCAN-D4": -1.05, "B2GP-PLYP-D3(BJ)": -1.07, "CCSD(T)": -1.31}, {"member": "e⁻ + OsI3 → OsI2 + I⁻", "ωB97M-V": -1.14, "PBE0-D3(BJ)": -0.7, "r²SCAN-D4": -0.53, "B2GP-PLYP-D3(BJ)": -0.56, "CCSD(T)": -0.91}, {"member": "e⁻ + CoI3 → CoI2 + I⁻", "note": "ωB97M-V is 0.41 eV from CCSD(T) for this value, so the main value is unsure. CCSD(T) is unsure, since its triples move it by 0.61 eV for this value.", "ωB97M-V": -2.42, "PBE0-D3(BJ)": -1.95, "r²SCAN-D4": -1.42, "B2GP-PLYP-D3(BJ)": -1.87, "CCSD(T)": -2.02}, {"member": "e⁻ + RhI3 → RhI2 + I⁻", "note": "The methods disagree on the spin of RhI3: the triplet is lower in r²SCAN-D4, by up to 0.04 eV. The relaxed RhI3 is taken as the singlet in every method. The methods disagree on the spin of RhI2: the doublet is lower in B2GP-PLYP-D3(BJ), by up to 0.07 eV. The relaxed RhI2 is taken as the quartet in every method. Its own record has more doubts.", "ωB97M-V": -1.52, "PBE0-D3(BJ)": -1.42, "r²SCAN-D4": -1.31, "B2GP-PLYP-D3(BJ)": -0.64, "CCSD(T)": -1.19}, {"member": "e⁻ + IrI3 → IrI2 + I⁻", "note": "The methods disagree on the spin of IrI3: the triplet is lower in PBE0-D3(BJ) and r²SCAN-D4, by up to 0.19 eV. The relaxed IrI3 is taken as the singlet in every method. The methods disagree on the spin of IrI3: the quintet is lower in r²SCAN-D4, by up to 0.07 eV. The relaxed IrI3 is taken as the singlet in every method.", "ωB97M-V": -1.73, "PBE0-D3(BJ)": -1.5, "r²SCAN-D4": -1.52, "B2GP-PLYP-D3(BJ)": -1.1, "CCSD(T)": -1.52}, {"member": "e⁻ + PtI3 → PtI2 + I⁻", "ωB97M-V": -1.75, "PBE0-D3(BJ)": -1.55, "r²SCAN-D4": -1.58, "B2GP-PLYP-D3(BJ)": -1.26, "CCSD(T)": -1.65}, {"member": "e⁻ + AlI3 → AlI2 + I⁻", "ωB97M-V": 0.38, "PBE0-D3(BJ)": 0.31, "r²SCAN-D4": 0.24, "B2GP-PLYP-D3(BJ)": 0.4, "CCSD(T)": 0.37}, {"member": "e⁻ + GaI3 → GaI2 + I⁻", "ωB97M-V": -0.25, "PBE0-D3(BJ)": -0.2, "r²SCAN-D4": -0.27, "B2GP-PLYP-D3(BJ)": -0.1, "CCSD(T)": -0.17}, {"member": "e⁻ + InI3 → InI2 + I⁻", "ωB97M-V": -0.43, "PBE0-D3(BJ)": -0.43, "r²SCAN-D4": -0.51, "B2GP-PLYP-D3(BJ)": -0.35, "CCSD(T)": -0.41}, {"member": "e⁻ + CI3 → CI2 + I⁻", "ωB97M-V": -1.05, "PBE0-D3(BJ)": -0.88, "r²SCAN-D4": -1.05, "B2GP-PLYP-D3(BJ)": -0.92, "CCSD(T)": -1.13}, {"member": "e⁻ + SiI3 → SiI2 + I⁻", "ωB97M-V": -1.54, "PBE0-D3(BJ)": -1.2, "r²SCAN-D4": -1.2, "B2GP-PLYP-D3(BJ)": -1.29, "CCSD(T)": -1.48}, {"member": "e⁻ + GeI3 → GeI2 + I⁻", "ωB97M-V": -1.97, "PBE0-D3(BJ)": -1.76, "r²SCAN-D4": -1.77, "B2GP-PLYP-D3(BJ)": -1.8, "CCSD(T)": -1.95}, {"member": "e⁻ + SnI3 → SnI2 + I⁻", "ωB97M-V": -1.97, "PBE0-D3(BJ)": -1.82, "r²SCAN-D4": -1.83, "B2GP-PLYP-D3(BJ)": -1.88, "CCSD(T)": -1.99}, {"member": "e⁻ + PbI3 → PbI2 + I⁻", "ωB97M-V": -2.42, "PBE0-D3(BJ)": -2.24, "r²SCAN-D4": -2.24, "B2GP-PLYP-D3(BJ)": -2.26, "CCSD(T)": -2.44}, {"member": "e⁻ + NI3 → NI2 + I⁻", "ωB97M-V": -1.98, "PBE0-D3(BJ)": -2.09, "r²SCAN-D4": -2.27, "B2GP-PLYP-D3(BJ)": -1.84, "CCSD(T)": -1.97}, {"member": "e⁻ + PI3 → PI2 + I⁻", "ωB97M-V": -1.12, "PBE0-D3(BJ)": -1.08, "r²SCAN-D4": -1.2, "B2GP-PLYP-D3(BJ)": -1.05, "CCSD(T)": -1.16}, {"member": "e⁻ + AsI3 → AsI2 + I⁻", "ωB97M-V": -1.17, "PBE0-D3(BJ)": -1.05, "r²SCAN-D4": -1.16, "B2GP-PLYP-D3(BJ)": -1.02, "CCSD(T)": -1.15}, {"member": "e⁻ + SbI3 → SbI2 + I⁻", "ωB97M-V": -1.0, "PBE0-D3(BJ)": -0.87, "r²SCAN-D4": -0.98, "B2GP-PLYP-D3(BJ)": -0.83, "CCSD(T)": -0.96}, {"member": "e⁻ + BiI3 → BiI2 + I⁻", "ωB97M-V": -1.14, "PBE0-D3(BJ)": -0.99, "r²SCAN-D4": -1.08, "B2GP-PLYP-D3(BJ)": -0.94, "CCSD(T)": -1.12}, {"member": "e⁻ + SeI3 → SeI2 + I⁻", "ωB97M-V": -2.77, "PBE0-D3(BJ)": -2.38, "r²SCAN-D4": -2.29, "B2GP-PLYP-D3(BJ)": -2.52, "CCSD(T)": -2.72}, {"member": "e⁻ + TeI3 → TeI2 + I⁻", "ωB97M-V": -2.52, "PBE0-D3(BJ)": -2.15, "r²SCAN-D4": -2.09, "B2GP-PLYP-D3(BJ)": -2.26, "CCSD(T)": -2.49}], "agreement": {"margin": 0.05, "all methods": {"on_each_member's_sign": {"agree": 33, "disagree": 2, "too_close_to_tell": 1}, "on_each_pair's_order": {"agree": 535, "disagree": 46, "too_close_to_tell": 49}}, "PBE0-D3(BJ) against ωB97M-V": {"on_each_member's_sign": {"agree": 34, "disagree": 0, "too_close_to_tell": 2}, "on_each_pair's_order": {"agree": 592, "disagree": 12, "too_close_to_tell": 26}, "mean_difference": 0.169, "mean_absolute_difference_as_percent_of_the_mean_size": 14.7, "mean_absolute_difference_in_changes_between_members_as_percent_of_their_mean_size": 13.6}, "r²SCAN-D4 against ωB97M-V": {"on_each_member's_sign": {"agree": 33, "disagree": 1, "too_close_to_tell": 2}, "on_each_pair's_order": {"agree": 555, "disagree": 34, "too_close_to_tell": 41}, "mean_difference": 0.211, "mean_absolute_difference_as_percent_of_the_mean_size": 20.1, "mean_absolute_difference_in_changes_between_members_as_percent_of_their_mean_size": 24.8}, "B2GP-PLYP-D3(BJ) against ωB97M-V": {"on_each_member's_sign": {"agree": 33, "disagree": 2, "too_close_to_tell": 1}, "on_each_pair's_order": {"agree": 570, "disagree": 17, "too_close_to_tell": 43}, "mean_difference": 0.279, "mean_absolute_difference_as_percent_of_the_mean_size": 22.4, "mean_absolute_difference_in_changes_between_members_as_percent_of_their_mean_size": 18.0}, "CCSD(T) against ωB97M-V": {"on_each_member's_sign": {"agree": 33, "disagree": 0, "too_close_to_tell": 3}, "on_each_pair's_order": {"agree": 584, "disagree": 10, "too_close_to_tell": 36}, "mean_difference": 0.0919, "mean_absolute_difference_as_percent_of_the_mean_size": 9.0, "mean_absolute_difference_in_changes_between_members_as_percent_of_their_mean_size": 12.1}}}, {"quantity": "the threshold at 0 K of dissociative ionisation, in eV", "methods_and_checks": ["A threshold is the least energy that an electron has to bring for the parts at rest, with no barrier or resonance calculated, and a negative one means that the step gives out energy. Single points in PySCF, in a triple-zeta basis with diffuse functions (quadruple zeta for CCSD(T)), on ωB97X-D3(BJ) structures, with a shared spin–orbit shift and, unless the value is vertical, zero-point energy. A member may never have been made. Each ion has the lowest form that any start reached. Other isomers weren't searched for, and may lie lower. The check that follows covers only the members that are marked as within it. On 16 measured thresholds of dissociative ionisation (of halomethanes, three hydrides and three carbonyls), ωB97M-V is off by a mean of 0.25 eV (2.1%), which passes the limit of 3% that was set beforehand, as do its trends."], "members": [{"member": "e⁻ + YI3 → YI2⁺ + I + 2 e⁻", "ωB97M-V": 10.32, "PBE0-D3(BJ)": 10.29, "r²SCAN-D4": 10.3, "B2GP-PLYP-D3(BJ)": 10.29, "CCSD(T)": 10.37}, {"member": "e⁻ + LaI3 → LaI2⁺ + I + 2 e⁻", "note": "The spin–orbit shift, which is only rough for a transition metal's ions, is 0.31 eV for this value.", "ωB97M-V": 9.79, "PBE0-D3(BJ)": 9.78, "r²SCAN-D4": 9.78, "B2GP-PLYP-D3(BJ)": 9.74, "CCSD(T)": 9.78}, {"member": "e⁻ + LuI3 → LuI2⁺ + I + 2 e⁻", "ωB97M-V": 10.52, "PBE0-D3(BJ)": 10.53, "r²SCAN-D4": 10.58, "B2GP-PLYP-D3(BJ)": 10.6, "CCSD(T)": 10.49}, {"member": "e⁻ + TiI3 → TiI2⁺ + I + 2 e⁻", "note": "The spin–orbit shift, which is only rough for a transition metal's ions, is 0.31 eV for this value.", "ωB97M-V": 10.66, "PBE0-D3(BJ)": 10.73, "r²SCAN-D4": 10.74, "B2GP-PLYP-D3(BJ)": 10.78, "CCSD(T)": 10.72}, {"member": "e⁻ + ZrI3 → ZrI2⁺ + I + 2 e⁻", "note": "The spin–orbit shift, which is only rough for a transition metal's ions, is 0.30 eV for this value.", "ωB97M-V": 10.67, "PBE0-D3(BJ)": 10.7, "r²SCAN-D4": 10.7, "B2GP-PLYP-D3(BJ)": 10.8, "CCSD(T)": 10.72}, {"member": "e⁻ + HfI3 → HfI2⁺ + I + 2 e⁻", "ωB97M-V": 10.9, "PBE0-D3(BJ)": 10.9, "r²SCAN-D4": 10.97, "B2GP-PLYP-D3(BJ)": 10.92, "CCSD(T)": 10.9}, {"member": "e⁻ + VI3 → VI2⁺ + I + 2 e⁻", "note": "The spin–orbit shift, which is only rough for a transition metal's ions, is 0.34 eV for this value. In B2GP-PLYP-D3(BJ), VI3 slid away from the electronic state that it started in. Its own record has more doubts.", "ωB97M-V": 10.58, "PBE0-D3(BJ)": 10.63, "r²SCAN-D4": 10.6, "B2GP-PLYP-D3(BJ)": 10.85, "CCSD(T)": 10.62}, {"member": "e⁻ + NbI3 → NbI2⁺ + I + 2 e⁻", "note": "The spin–orbit shift, which is only rough for a transition metal's ions, is 0.32 eV for this value.", "ωB97M-V": 10.56, "PBE0-D3(BJ)": 10.6, "r²SCAN-D4": 10.57, "B2GP-PLYP-D3(BJ)": 10.58, "CCSD(T)": 10.55}, {"member": "e⁻ + TaI3 → TaI2⁺ + I + 2 e⁻", "note": "The spin–orbit shift, which is only rough for a transition metal's ions, is 0.34 eV for this value. The singlet of TaI3 lies too close to its triplet to be sure of its spin.", "ωB97M-V": 10.7, "PBE0-D3(BJ)": 10.72, "r²SCAN-D4": 10.69, "B2GP-PLYP-D3(BJ)": 10.7, "CCSD(T)": 10.64}, {"member": "e⁻ + CrI3 → CrI2⁺ (rearranged) + I + 2 e⁻", "note": "CrI2⁺ has 1 new I–I contact at a bonding distance (3.01 Å). So this value isn't comparable with an intact ion's. ωB97M-V is 0.40 eV from CCSD(T) for this value, so the main value is unsure. CCSD(T) is unsure, since its triples move it by 0.63 eV for this value. Its own record has more doubts.", "ωB97M-V": 10.22, "PBE0-D3(BJ)": 10.45, "r²SCAN-D4": 10.8, "B2GP-PLYP-D3(BJ)": 10.69, "CCSD(T)": 10.62}, {"member": "e⁻ + MoI3 → MoI2⁺ + I + 2 e⁻", "note": "The spin–orbit shift, which is only rough for a transition metal's ions, is 0.35 eV for this value.", "ωB97M-V": 10.71, "PBE0-D3(BJ)": 10.73, "r²SCAN-D4": 10.66, "B2GP-PLYP-D3(BJ)": 10.73, "CCSD(T)": 10.62}, {"member": "e⁻ + WI3 → WI2⁺ + I + 2 e⁻", "ωB97M-V": 10.78, "PBE0-D3(BJ)": 10.79, "r²SCAN-D4": 10.7, "B2GP-PLYP-D3(BJ)": 10.83, "CCSD(T)": 10.62}, {"member": "e⁻ + MnI3 → MnI2⁺ + I + 2 e⁻", "note": "The spin–orbit shift, which is only rough for a transition metal's ions, is 0.57 eV for this value. In ωB97M-V, MnI3 is a mixture of spins (⟨S²⟩ is 6.90, against 6.00 for a pure quintet), and no energy is corrected for that. Its own record has more doubts.", "ωB97M-V": 10.08, "PBE0-D3(BJ)": 10.04, "r²SCAN-D4": 9.96, "B2GP-PLYP-D3(BJ)": 10.14, "CCSD(T)": 10.04}, {"member": "e⁻ + ReI3 → ReI2⁺ + I + 2 e⁻", "ωB97M-V": 10.51, "PBE0-D3(BJ)": 10.55, "r²SCAN-D4": 10.51, "B2GP-PLYP-D3(BJ)": 10.59, "CCSD(T)": 10.43}, {"member": "e⁻ + FeI3 → FeI2⁺ + I + 2 e⁻", "note": "The spin–orbit shift, which is only rough for a transition metal's ions, is 0.33 eV for this value. The quartet of FeI2⁺ lies too close to its sextet to be sure of its spin.", "ωB97M-V": 10.43, "PBE0-D3(BJ)": 10.48, "r²SCAN-D4": 10.54, "B2GP-PLYP-D3(BJ)": 10.38, "CCSD(T)": 10.48}, {"member": "e⁻ + RuI3 → RuI2⁺ + I + 2 e⁻", "note": "The methods disagree on the spin of RuI2⁺: the quartet is lower in ωB97M-V, by up to 0.16 eV. The relaxed RuI2⁺ is taken as the sextet in every method. The spin–orbit shift, which is only rough for a transition metal's ions, is 0.30 eV for this value.", "ωB97M-V": 10.43, "PBE0-D3(BJ)": 10.42, "r²SCAN-D4": 10.46, "B2GP-PLYP-D3(BJ)": 10.43, "CCSD(T)": 10.37}, {"member": "e⁻ + OsI3 → OsI2⁺ + I + 2 e⁻", "ωB97M-V": 10.69, "PBE0-D3(BJ)": 10.66, "r²SCAN-D4": 10.73, "B2GP-PLYP-D3(BJ)": 10.84, "CCSD(T)": 10.59}, {"member": "e⁻ + CoI3 → CoI2⁺ + I + 2 e⁻", "note": "The methods disagree on the spin of CoI2⁺: the triplet is lower in ωB97M-V, by up to 0.15 eV. The relaxed CoI2⁺ is taken as the quintet in every method. The spin–orbit shift, which is only rough for a transition metal's ions, is 0.39 eV for this value.", "ωB97M-V": 10.19, "PBE0-D3(BJ)": 10.27, "r²SCAN-D4": 10.41, "B2GP-PLYP-D3(BJ)": 10.05, "CCSD(T)": 10.36}, {"member": "e⁻ + RhI3 → RhI2⁺ (rearranged) + I + 2 e⁻", "note": "RhI2⁺ has 1 new I–I contact at a bonding distance (2.68 Å). So this value isn't comparable with an intact ion's. The methods disagree on the spin of RhI3: the triplet is lower in r²SCAN-D4, by up to 0.04 eV. The relaxed RhI3 is taken as the singlet in every method. ωB97M-V is 0.50 eV from CCSD(T) for this value, so the main value is unsure. Its own record has more doubts.", "ωB97M-V": 10.0, "PBE0-D3(BJ)": 10.34, "r²SCAN-D4": 10.77, "B2GP-PLYP-D3(BJ)": 10.87, "CCSD(T)": 10.5}, {"member": "e⁻ + IrI3 → IrI2⁺ + I + 2 e⁻", "note": "The methods disagree on the spin of IrI3: the triplet is lower in PBE0-D3(BJ) and r²SCAN-D4, by up to 0.19 eV. The relaxed IrI3 is taken as the singlet in every method. The methods disagree on the spin of IrI3: the quintet is lower in r²SCAN-D4, by up to 0.07 eV. The relaxed IrI3 is taken as the singlet in every method. Its own record has more doubts.", "ωB97M-V": 10.34, "PBE0-D3(BJ)": 10.43, "r²SCAN-D4": 10.4, "B2GP-PLYP-D3(BJ)": 10.58, "CCSD(T)": 10.36}, {"member": "e⁻ + PtI3 → PtI2⁺ + I + 2 e⁻", "note": "The spin–orbit shift, which is only rough for a transition metal's ions, is 0.30 eV for this value.", "ωB97M-V": 10.44, "PBE0-D3(BJ)": 10.67, "r²SCAN-D4": 10.74, "B2GP-PLYP-D3(BJ)": 10.69, "CCSD(T)": 10.49}, {"member": "e⁻ + AlI3 → AlI2⁺ + I + 2 e⁻", "ωB97M-V": 10.45, "PBE0-D3(BJ)": 10.56, "r²SCAN-D4": 10.54, "B2GP-PLYP-D3(BJ)": 10.44, "CCSD(T)": 10.46}, {"member": "e⁻ + GaI3 → GaI2⁺ + I + 2 e⁻", "ωB97M-V": 10.1, "PBE0-D3(BJ)": 10.2, "r²SCAN-D4": 10.23, "B2GP-PLYP-D3(BJ)": 10.13, "CCSD(T)": 10.1}, {"member": "e⁻ + InI3 → InI2⁺ + I + 2 e⁻", "ωB97M-V": 9.89, "PBE0-D3(BJ)": 9.95, "r²SCAN-D4": 9.98, "B2GP-PLYP-D3(BJ)": 9.9, "CCSD(T)": 9.9}, {"member": "e⁻ + CI3 → CI2⁺ + I + 2 e⁻", "ωB97M-V": 10.06, "PBE0-D3(BJ)": 10.1, "r²SCAN-D4": 9.92, "B2GP-PLYP-D3(BJ)": 10.0, "CCSD(T)": 9.96}, {"member": "e⁻ + SiI3 → SiI2⁺ + I + 2 e⁻", "ωB97M-V": 10.14, "PBE0-D3(BJ)": 10.34, "r²SCAN-D4": 10.27, "B2GP-PLYP-D3(BJ)": 10.21, "CCSD(T)": 10.14}, {"member": "e⁻ + GeI3 → GeI2⁺ (rearranged) + I + 2 e⁻", "note": "GeI2⁺ has 1 new I–I contact at a bonding distance (3.13 Å). So this value isn't comparable with an intact ion's.", "ωB97M-V": 9.86, "PBE0-D3(BJ)": 10.03, "r²SCAN-D4": 10.07, "B2GP-PLYP-D3(BJ)": 9.96, "CCSD(T)": 9.92}, {"member": "e⁻ + SnI3 → SnI2⁺ (rearranged) + I + 2 e⁻", "note": "SnI2⁺ has 1 new I–I contact at a bonding distance (3.15 Å). So this value isn't comparable with an intact ion's.", "ωB97M-V": 9.7, "PBE0-D3(BJ)": 9.78, "r²SCAN-D4": 9.83, "B2GP-PLYP-D3(BJ)": 9.68, "CCSD(T)": 9.7}, {"member": "e⁻ + PbI3 → PbI2⁺ (rearranged) + I + 2 e⁻", "note": "PbI2⁺ has 1 new I–I contact at a bonding distance (3.17 Å). So this value isn't comparable with an intact ion's.", "ωB97M-V": 9.13, "PBE0-D3(BJ)": 9.24, "r²SCAN-D4": 9.3, "B2GP-PLYP-D3(BJ)": 9.18, "CCSD(T)": 9.12}, {"member": "e⁻ + NI3 → NI2⁺ + I + 2 e⁻", "note": "The methods disagree on the spin of NI2⁺: in CCSD(T) the singlet, at the neutral's structure, is 0.11 eV below the relaxed triplet that is given, in electronic energy. The singlet of NI2⁺ lies too close to its triplet to be sure of its spin.", "ωB97M-V": 9.88, "PBE0-D3(BJ)": 9.72, "r²SCAN-D4": 9.53, "B2GP-PLYP-D3(BJ)": 9.95, "CCSD(T)": 9.92}, {"member": "e⁻ + PI3 → PI2⁺ + I + 2 e⁻", "ωB97M-V": 9.93, "PBE0-D3(BJ)": 10.05, "r²SCAN-D4": 9.93, "B2GP-PLYP-D3(BJ)": 9.91, "CCSD(T)": 9.85}, {"member": "e⁻ + AsI3 → AsI2⁺ + I + 2 e⁻", "ωB97M-V": 9.88, "PBE0-D3(BJ)": 9.97, "r²SCAN-D4": 9.87, "B2GP-PLYP-D3(BJ)": 9.86, "CCSD(T)": 9.79}, {"member": "e⁻ + SbI3 → SbI2⁺ + I + 2 e⁻", "ωB97M-V": 9.82, "PBE0-D3(BJ)": 9.88, "r²SCAN-D4": 9.81, "B2GP-PLYP-D3(BJ)": 9.8, "CCSD(T)": 9.72}, {"member": "e⁻ + BiI3 → BiI2⁺ + I + 2 e⁻", "ωB97M-V": 9.62, "PBE0-D3(BJ)": 9.68, "r²SCAN-D4": 9.62, "B2GP-PLYP-D3(BJ)": 9.63, "CCSD(T)": 9.5}, {"member": "e⁻ + SeI3 → SeI2⁺ + I + 2 e⁻", "ωB97M-V": 8.72, "PBE0-D3(BJ)": 8.95, "r²SCAN-D4": 8.98, "B2GP-PLYP-D3(BJ)": 8.81, "CCSD(T)": 8.74}, {"member": "e⁻ + TeI3 → TeI2⁺ + I + 2 e⁻", "ωB97M-V": 8.66, "PBE0-D3(BJ)": 8.9, "r²SCAN-D4": 8.9, "B2GP-PLYP-D3(BJ)": 8.77, "CCSD(T)": 8.65}], "agreement": {"margin": 0.05, "all methods": {"on_each_member's_sign": {"agree": 36, "disagree": 0}, "on_each_pair's_order": {"agree": 490, "disagree": 69, "too_close_to_tell": 71}}, "PBE0-D3(BJ) against ωB97M-V": {"on_each_member's_sign": {"agree": 36, "disagree": 0}, "on_each_pair's_order": {"agree": 556, "disagree": 11, "too_close_to_tell": 63}, "mean_difference": 0.075, "mean_absolute_difference_as_percent_of_the_mean_size": 0.9, "mean_absolute_difference_in_changes_between_members_as_percent_of_their_mean_size": 18.5}, "r²SCAN-D4 against ωB97M-V": {"on_each_member's_sign": {"agree": 36, "disagree": 0}, "on_each_pair's_order": {"agree": 512, "disagree": 48, "too_close_to_tell": 70}, "mean_difference": 0.0842, "mean_absolute_difference_as_percent_of_the_mean_size": 1.3, "mean_absolute_difference_in_changes_between_members_as_percent_of_their_mean_size": 33.0}, "B2GP-PLYP-D3(BJ) against ωB97M-V": {"on_each_member's_sign": {"agree": 36, "disagree": 0}, "on_each_pair's_order": {"agree": 530, "disagree": 38, "too_close_to_tell": 62}, "mean_difference": 0.0819, "mean_absolute_difference_as_percent_of_the_mean_size": 1.0, "mean_absolute_difference_in_changes_between_members_as_percent_of_their_mean_size": 27.1}, "CCSD(T) against ωB97M-V": {"on_each_member's_sign": {"agree": 36, "disagree": 0}, "on_each_pair's_order": {"agree": 538, "disagree": 22, "too_close_to_tell": 70}, "mean_difference": 0.0106, "mean_absolute_difference_as_percent_of_the_mean_size": 0.7, "mean_absolute_difference_in_changes_between_members_as_percent_of_their_mean_size": 20.6}}}, {"quantity": "the threshold at 0 K of dissociative attachment, with the electron on what remains, in eV", "methods_and_checks": ["A threshold is the least energy that an electron has to bring for the parts at rest, with no barrier or resonance calculated, and a negative one means that the step gives out energy. Single points in PySCF, in a triple-zeta basis with diffuse functions (quadruple zeta for CCSD(T)), on ωB97X-D3(BJ) structures, with a shared spin–orbit shift and, unless the value is vertical, zero-point energy. A member may never have been made. Each ion has the lowest form that any start reached. Other isomers weren't searched for, and may lie lower. Thresholds of attachment aren't checked against measurements."], "members": [{"member": "e⁻ + YI3 → YI2⁻ + I", "ωB97M-V": 1.99, "PBE0-D3(BJ)": 2.3, "r²SCAN-D4": 2.52, "B2GP-PLYP-D3(BJ)": 2.13, "CCSD(T)": 2.01}, {"member": "e⁻ + LaI3 → LaI2⁻ + I", "ωB97M-V": 2.29, "PBE0-D3(BJ)": 2.43, "r²SCAN-D4": 2.42, "B2GP-PLYP-D3(BJ)": 2.36, "CCSD(T)": 2.18}, {"member": "e⁻ + LuI3 → LuI2⁻ + I", "ωB97M-V": 1.7, "PBE0-D3(BJ)": 1.95, "r²SCAN-D4": 2.18, "B2GP-PLYP-D3(BJ)": 1.94, "CCSD(T)": 1.71}, {"member": "e⁻ + TiI3 → TiI2⁻ + I", "note": "ωB97M-V is 0.46 eV from CCSD(T) for this value, so the main value is unsure. The doublet of TiI2⁻ lies too close to its quartet to be sure of its spin.", "ωB97M-V": 0.94, "PBE0-D3(BJ)": 1.2, "r²SCAN-D4": 1.34, "B2GP-PLYP-D3(BJ)": 1.47, "CCSD(T)": 1.41}, {"member": "e⁻ + ZrI3 → ZrI2⁻ + I", "note": "The methods disagree on the spin of ZrI2⁻: the quartet is lower in PBE0-D3(BJ) and r²SCAN-D4, by up to 0.13 eV. The relaxed ZrI2⁻ is taken as the doublet in every method. The spin–orbit shift, which is only rough for a transition metal's ions, is 0.30 eV for this value.", "ωB97M-V": 1.85, "PBE0-D3(BJ)": 2.23, "r²SCAN-D4": 2.23, "B2GP-PLYP-D3(BJ)": 2.28, "CCSD(T)": 1.99}, {"member": "e⁻ + HfI3 → HfI2⁻ + I", "note": "The spin–orbit shift, which is only rough for a transition metal's ions, is 0.36 eV for this value.", "ωB97M-V": 1.99, "PBE0-D3(BJ)": 2.35, "r²SCAN-D4": 2.52, "B2GP-PLYP-D3(BJ)": 2.3, "CCSD(T)": 2.09}, {"member": "e⁻ + VI3 → VI2⁻ + I", "note": "ωB97M-V is 0.45 eV from CCSD(T) for this value, so the main value is unsure. CCSD(T) is unsure, since its triples move it by 0.70 eV for this value. Its own record has more doubts.", "ωB97M-V": -0.29, "PBE0-D3(BJ)": 0.01, "r²SCAN-D4": 0.35, "B2GP-PLYP-D3(BJ)": 0.13, "CCSD(T)": 0.16}, {"member": "e⁻ + NbI3 → NbI2⁻ + I", "note": "The spin–orbit shift, which is only rough for a transition metal's ions, is 0.32 eV for this value.", "ωB97M-V": 0.79, "PBE0-D3(BJ)": 0.95, "r²SCAN-D4": 1.03, "B2GP-PLYP-D3(BJ)": 1.2, "CCSD(T)": 0.96}, {"member": "e⁻ + TaI3 → TaI2⁻ + I", "note": "The methods disagree on the spin of TaI2⁻: the quintet is lower in PBE0-D3(BJ) and r²SCAN-D4, by up to 0.16 eV. The relaxed TaI2⁻ is taken as the triplet in every method. The spin–orbit shift, which is only rough for a transition metal's ions, is 0.46 eV for this value. Its own record has more doubts.", "ωB97M-V": 1.26, "PBE0-D3(BJ)": 1.74, "r²SCAN-D4": 1.88, "B2GP-PLYP-D3(BJ)": 1.66, "CCSD(T)": 1.4}, {"member": "e⁻ + CrI3 → CrI2⁻ + I", "note": "ωB97M-V is 0.36 eV from CCSD(T) for this value, so the main value is unsure. CCSD(T) is unsure, since its triples move it by 0.70 eV for this value. Its own record has more doubts.", "ωB97M-V": -1.76, "PBE0-D3(BJ)": -1.37, "r²SCAN-D4": -1.0, "B2GP-PLYP-D3(BJ)": -1.26, "CCSD(T)": -1.4}, {"member": "e⁻ + MoI3 → MoI2⁻ + I", "ωB97M-V": -0.51, "PBE0-D3(BJ)": -0.25, "r²SCAN-D4": -0.13, "B2GP-PLYP-D3(BJ)": -0.01, "CCSD(T)": -0.36}, {"member": "e⁻ + WI3 → WI2⁻ + I", "ωB97M-V": 0.59, "PBE0-D3(BJ)": 0.75, "r²SCAN-D4": 0.82, "B2GP-PLYP-D3(BJ)": 1.06, "CCSD(T)": 0.63}, {"member": "e⁻ + MnI3 → MnI2⁻ + I", "note": "In ωB97M-V, MnI3 is a mixture of spins (⟨S²⟩ is 6.90, against 6.00 for a pure quintet), and no energy is corrected for that. In the reference determinant of B2GP-PLYP-D3(BJ), MnI2⁻ is a mixture of spins (⟨S²⟩ is 6.56, against 6.00 for a pure quintet), which makes B2GP-PLYP-D3(BJ) less sure.", "ωB97M-V": -1.11, "PBE0-D3(BJ)": -0.59, "r²SCAN-D4": -0.48, "B2GP-PLYP-D3(BJ)": -0.64, "CCSD(T)": -0.85}, {"member": "e⁻ + ReI3 → ReI2⁻ + I", "ωB97M-V": -0.57, "PBE0-D3(BJ)": 0.05, "r²SCAN-D4": 0.29, "B2GP-PLYP-D3(BJ)": -0.03, "CCSD(T)": -0.35}, {"member": "e⁻ + FeI3 → FeI2⁻ + I", "note": "ωB97M-V is 0.69 eV from CCSD(T) for this value, so the main value is unsure.", "ωB97M-V": -1.63, "PBE0-D3(BJ)": -0.88, "r²SCAN-D4": -0.44, "B2GP-PLYP-D3(BJ)": -1.24, "CCSD(T)": -0.94}, {"member": "e⁻ + RuI3 → RuI2⁻ + I", "note": "ωB97M-V is 0.44 eV from CCSD(T) for this value, so the main value is unsure.", "ωB97M-V": -1.8, "PBE0-D3(BJ)": -1.12, "r²SCAN-D4": -0.78, "B2GP-PLYP-D3(BJ)": -1.14, "CCSD(T)": -1.35}, {"member": "e⁻ + OsI3 → OsI2⁻ + I", "ωB97M-V": -1.09, "PBE0-D3(BJ)": -0.54, "r²SCAN-D4": -0.36, "B2GP-PLYP-D3(BJ)": -0.53, "CCSD(T)": -0.84}, {"member": "e⁻ + CoI3 → CoI2⁻ + I", "note": "ωB97M-V is 0.53 eV from CCSD(T) for this value, so the main value is unsure.", "ωB97M-V": -2.42, "PBE0-D3(BJ)": -1.72, "r²SCAN-D4": -1.17, "B2GP-PLYP-D3(BJ)": -2.09, "CCSD(T)": -1.88}, {"member": "e⁻ + RhI3 → RhI2⁻ + I", "note": "The methods disagree on the spin of RhI3: the triplet is lower in r²SCAN-D4, by up to 0.04 eV. The relaxed RhI3 is taken as the singlet in every method. ωB97M-V is 0.49 eV from CCSD(T) for this value, so the main value is unsure. Its own record has more doubts.", "ωB97M-V": -2.32, "PBE0-D3(BJ)": -1.85, "r²SCAN-D4": -1.62, "B2GP-PLYP-D3(BJ)": -1.42, "CCSD(T)": -1.83}, {"member": "e⁻ + IrI3 → IrI2⁻ + I", "note": "The methods disagree on the spin of IrI3: the triplet is lower in PBE0-D3(BJ) and r²SCAN-D4, by up to 0.19 eV. The relaxed IrI3 is taken as the singlet in every method. The methods disagree on the spin of IrI3: the quintet is lower in r²SCAN-D4, by up to 0.07 eV. The relaxed IrI3 is taken as the singlet in every method. Its own record has more doubts.", "ωB97M-V": -2.18, "PBE0-D3(BJ)": -1.69, "r²SCAN-D4": -1.57, "B2GP-PLYP-D3(BJ)": -1.45, "CCSD(T)": -1.84}, {"member": "e⁻ + PtI3 → PtI2⁻ + I", "note": "The spin–orbit shift, which is only rough for a transition metal's ions, is 0.40 eV for this value.", "ωB97M-V": -2.6, "PBE0-D3(BJ)": -2.02, "r²SCAN-D4": -1.82, "B2GP-PLYP-D3(BJ)": -1.86, "CCSD(T)": -2.3}, {"member": "e⁻ + AlI3 → AlI2⁻ + I", "ωB97M-V": 0.54, "PBE0-D3(BJ)": 0.74, "r²SCAN-D4": 0.84, "B2GP-PLYP-D3(BJ)": 0.77, "CCSD(T)": 0.65}, {"member": "e⁻ + GaI3 → GaI2⁻ + I", "ωB97M-V": -0.54, "PBE0-D3(BJ)": -0.3, "r²SCAN-D4": -0.29, "B2GP-PLYP-D3(BJ)": -0.27, "CCSD(T)": -0.42}, {"member": "e⁻ + InI3 → InI2⁻ + I", "ωB97M-V": -0.79, "PBE0-D3(BJ)": -0.65, "r²SCAN-D4": -0.68, "B2GP-PLYP-D3(BJ)": -0.7, "CCSD(T)": -0.79}, {"member": "e⁻ + CI3 → CI2⁻ + I", "ωB97M-V": -0.34, "PBE0-D3(BJ)": -0.22, "r²SCAN-D4": -0.4, "B2GP-PLYP-D3(BJ)": -0.21, "CCSD(T)": -0.38}, {"member": "e⁻ + SiI3 → SiI2⁻ + I", "ωB97M-V": -0.33, "PBE0-D3(BJ)": -0.09, "r²SCAN-D4": -0.1, "B2GP-PLYP-D3(BJ)": -0.11, "CCSD(T)": -0.32}, {"member": "e⁻ + GeI3 → GeI2⁻ + I", "ωB97M-V": -0.95, "PBE0-D3(BJ)": -0.69, "r²SCAN-D4": -0.7, "B2GP-PLYP-D3(BJ)": -0.71, "CCSD(T)": -0.91}, {"member": "e⁻ + SnI3 → SnI2⁻ + I", "ωB97M-V": -0.99, "PBE0-D3(BJ)": -0.76, "r²SCAN-D4": -0.77, "B2GP-PLYP-D3(BJ)": -0.81, "CCSD(T)": -0.96}, {"member": "e⁻ + PbI3 → PbI2⁻ + I", "ωB97M-V": -1.51, "PBE0-D3(BJ)": -1.22, "r²SCAN-D4": -1.23, "B2GP-PLYP-D3(BJ)": -1.26, "CCSD(T)": -1.48}, {"member": "e⁻ + NI3 → NI2⁻ (as loosely held pieces) + I", "note": "NI2⁻ has 1 stretched or broken N–I bond (5.26 Å). Without the long bond, its pieces are NI (Hirshfeld charge -0.24) and I (Hirshfeld charge -0.76). So this value isn't comparable with an intact ion's.", "ωB97M-V": -1.46, "PBE0-D3(BJ)": -1.53, "r²SCAN-D4": -1.74, "B2GP-PLYP-D3(BJ)": -1.27, "CCSD(T)": -1.36}, {"member": "e⁻ + PI3 → PI2⁻ + I", "ωB97M-V": -0.31, "PBE0-D3(BJ)": -0.06, "r²SCAN-D4": -0.08, "B2GP-PLYP-D3(BJ)": -0.13, "CCSD(T)": -0.33}, {"member": "e⁻ + AsI3 → AsI2⁻ + I", "note": "The methods disagree on the spin of AsI2⁻: the triplet is lower in PBE0-D3(BJ) and r²SCAN-D4, by up to 0.12 eV. The relaxed AsI2⁻ is taken as the singlet in every method.", "ωB97M-V": -0.36, "PBE0-D3(BJ)": -0.07, "r²SCAN-D4": -0.08, "B2GP-PLYP-D3(BJ)": -0.12, "CCSD(T)": -0.34}, {"member": "e⁻ + SbI3 → SbI2⁻ + I", "note": "The methods disagree on the spin of SbI2⁻: the singlet is lower in ωB97M-V, by up to 0.04 eV. The relaxed SbI2⁻ is taken as the triplet in every method.", "ωB97M-V": -0.2, "PBE0-D3(BJ)": -0.04, "r²SCAN-D4": -0.15, "B2GP-PLYP-D3(BJ)": 0.0, "CCSD(T)": -0.14}, {"member": "e⁻ + BiI3 → BiI2⁻ + I", "ωB97M-V": -0.8, "PBE0-D3(BJ)": -0.57, "r²SCAN-D4": -0.69, "B2GP-PLYP-D3(BJ)": -0.53, "CCSD(T)": -0.77}, {"member": "e⁻ + SeI3 → SeI2⁻ + I", "ωB97M-V": -2.28, "PBE0-D3(BJ)": -1.97, "r²SCAN-D4": -1.98, "B2GP-PLYP-D3(BJ)": -2.08, "CCSD(T)": -2.2}, {"member": "e⁻ + TeI3 → TeI2⁻ + I", "ωB97M-V": -2.23, "PBE0-D3(BJ)": -1.89, "r²SCAN-D4": -1.92, "B2GP-PLYP-D3(BJ)": -1.98, "CCSD(T)": -2.13}], "agreement": {"margin": 0.05, "all methods": {"on_each_member's_sign": {"agree": 32, "disagree": 2, "too_close_to_tell": 2}, "on_each_pair's_order": {"agree": 547, "disagree": 49, "too_close_to_tell": 34}}, "PBE0-D3(BJ) against ωB97M-V": {"on_each_member's_sign": {"agree": 33, "disagree": 0, "too_close_to_tell": 3}, "on_each_pair's_order": {"agree": 577, "disagree": 20, "too_close_to_tell": 33}, "mean_difference": 0.334, "mean_absolute_difference_as_percent_of_the_mean_size": 26.9, "mean_absolute_difference_in_changes_between_members_as_percent_of_their_mean_size": 12.9}, "r²SCAN-D4 against ωB97M-V": {"on_each_member's_sign": {"agree": 34, "disagree": 2}, "on_each_pair's_order": {"agree": 554, "disagree": 42, "too_close_to_tell": 34}, "mean_difference": 0.435, "mean_absolute_difference_as_percent_of_the_mean_size": 36.1, "mean_absolute_difference_in_changes_between_members_as_percent_of_their_mean_size": 23.3}, "B2GP-PLYP-D3(BJ) against ωB97M-V": {"on_each_member's_sign": {"agree": 32, "disagree": 1, "too_close_to_tell": 3}, "on_each_pair's_order": {"agree": 573, "disagree": 23, "too_close_to_tell": 34}, "mean_difference": 0.358, "mean_absolute_difference_as_percent_of_the_mean_size": 28.4, "mean_absolute_difference_in_changes_between_members_as_percent_of_their_mean_size": 13.8}, "CCSD(T) against ωB97M-V": {"on_each_member's_sign": {"agree": 35, "disagree": 1}, "on_each_pair's_order": {"agree": 577, "disagree": 12, "too_close_to_tell": 41}, "mean_difference": 0.171, "mean_absolute_difference_as_percent_of_the_mean_size": 14.3, "mean_absolute_difference_in_changes_between_members_as_percent_of_their_mean_size": 13.1}}}]}